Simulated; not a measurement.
{"material": "amorphous WO₃", "defect": "O vacancy", "method": "These results are calculated by density functional theory, in the hybrid HSE06 unless a key names another functional. The film is modelled by 6 periodic cells, with no surface, which were chosen from 7 for a low energy and a wide gap. First the learned potential PET-MAD-S 1.6 quenched them from the melt at about 70 K/ps, with springs to keep hot anions from pairing. r²SCAN then aged each by keeping whichever of over 100 local disturbances lowered it, and r²SCAN+rVV10 relaxed it to zero stress. Plain r²SCAN then relaxed its atoms once more. Each site is a random O atom of a cell. The film only relaxes about the defect, and isn't melted or annealed with it. The search can move the defect by a bond or more, and to another place at each charge. Our plane-wave PAW DFT code relaxed each charge at fixed volume and spin, first in r²SCAN (500 eV) from distorted starts and from the neighbouring charges' structures, and then in HSE06 (450 eV) from the best of those, at Γ. Spin–orbit coupling and zero-point motion are left out. Charged cells have Kumagai and Oba's correction, and vertical levels that of Gake et al., both in our own code, with the film's dielectric constants from perturbation theory in r²SCAN, at Γ in one to three of its cells. A carrier that is trapped away from the defect gets a point charge of its own, even in a neutral cell. Where such a neutral has one pair and no spin, the defect's point charge is shifted by the dipole of the ions' moves. With a distant carrier the correction is rough, and can be off by more than the error stated below.", "known_error": "In our tests, mostly on vacancies, H and main-group guests in oxides and nitrides, a site's thermodynamic level in HSE06 moved by 0.05 eV in VASP at the same structures (root mean square), by 0.2 in a cell four times as large, and by 0.2 with 60% more starts, which moved a mean of six sites by 0.1. Most hardly moved, and a few by 1 eV or more. Those starts moved HSE06's vertical levels by 0.4 eV, and formation energies in both HSE06 and r²SCAN by 0.2, apart from two sites in Si₃N₄. Where we compared them, HSE06's gaps of such cells lay from about 1.5 eV under measured ones (SiO₂ and AlN) to about 1 over (Nb₂O₅), so whether a level near an edge is in a real film's gap isn't settled.", "check_against_measurements": "In HSE06, eleven vertical levels in amorphous oxides were 0.9 eV from measured absorption, photoemission and detrapping energies (root mean square), which misses our bar of 0.6, though an absorption also has the attraction that these leave out. The error in a change was 1.2 eV, against 2.1 for predicting none. HSE06's thermodynamic levels in two silicate glasses failed against redox potentials in melts: under 80% of pairs were in order, and changes were worse than predicting none. A melt compensates each charge and these cells don't, and the errors follow the defect's charge, by about 1 eV for each unit.", "definitions": "A level is the Fermi level at which two relaxed charges are equal in energy, whatever barrier lies between them. A vertical level keeps the atoms of its first charge, and has no attraction between electron and hole. Each method's edges are its own highest filled and lowest empty levels of the same cell with nothing added. They can be tail states, and they and the film's own traps can lie on the miscoordinated atoms that a fast quench leaves. U is the level at which a charge gains an electron less that at which it loses one. It is given only at sites where every carrier is on or beside the defect, so its mean needn't be the difference of the mean levels. A carrier counts as spread if under about half of it lies in a sphere of 15 atoms' volume. So small a cell can't hold a shallow, hydrogen-like state. A state with no unpaired electron is spin-restricted. Some vertical levels' final states were also tried with two unpaired electrons, of parallel or opposed spins, and the lowest that is on or beside the defect counts. Each method has its own state of each charge, which is the lowest that it found before any correction, except that one with a spread carrier has to be 0.7 eV lower to count, and one with a carrier trapped elsewhere 0.5 eV. Charges that weren't tried can be lower, as the film itself can trap further carriers. A bond is any contact within 0.45 Å of the covalent radii's sum that no third atom bridges at over 80°. But two cations, or two anions, that have two N or O neighbours in common count as bonded only if they share a filled orbital near the gap. Formation energies have the Fermi level at the method's own valence edge, and exchange atoms with O₂ molecules. They leave out what the glass itself gained, where undoing the defect shows a gain. That as first relaxed is of the vacancy where it was made, with no search. An atom's spin or share is that in its Voronoi cell. Where a state lists contacts between the film's cations, two that have an N or O neighbour in common appear only if they share a filled orbital near the gap. A real bond can be missing from that list.", "charges_tried": ["+2", "+1", "0", "−1", "−2"], "site": "1 of 6", "place_angstrom": [1.82, 7.13, 9.02], "bonds_of_the_O_that_was_there_in_r2scan": "W at 1.84, W at 1.94 Å", "the_host_cells_atoms_by_number_of_bonds_in_r2scan": {"O": {"1": 15, "2": 64, "3": 2}, "W": {"4": 1, "5": 11, "6": 15}}, "structure_before_relaxing_made_from_the_r2scan_host": {"lattice_angstrom": [[7.698, -0.561, 0.898], [-0.561, 14.321, 0.004], [0.907, 0.011, 14.801]], "positions_angstrom": {"O1": [1.35, 9.5, 7.92], "O2": [3.73, 1.76, 2.95], "O3": [6.06, 6.35, 1.94], "O4": [3.58, 9.76, 12.14], "O5": [6.29, 10.19, 11.89], "O6": [10.1, 3.61, 9.81], "O7": [5.3, 1.0, 10.21], "O8": [7.81, 2.11, 10.06], "O9": [10.26, 9.09, 4.66], "O10": [-0.92, -0.09, 4.93], "O11": [8.85, 5.37, 15.01], "O12": [6.98, 7.35, 10.54], "O13": [1.47, 10.93, 5.85], "O14": [10.16, 1.88, 11.82], "O15": [6.04, 0.47, 13.98], "O16": [12.64, 7.96, 5.04], "O17": [3.41, 7.59, 2.33], "O18": [2.94, 11.73, 7.85], "O19": [9.33, 4.67, 7.25], "O20": [7.71, 2.51, 12.82], "O21": [6.68, 5.74, 7.9], "O22": [13.32, 10.51, 4.89], "O23": [8.38, 12.3, 5.19], "O24": [4.68, 11.65, 13.75], "O25": [2.79, 12.42, 12.19], "O26": [9.25, 10.91, 2.98], "O27": [7.54, -0.59, 10.08], "O28": [14.45, 11.84, 2.8], "O29": [15.32, 9.04, 5.65], "O30": [7.5, 1.92, 3.49], "O31": [13.77, 7.51, 7.34], "O32": [2.96, 8.09, 13.92], "O33": [8.05, 4.69, 2.91], "O34": [3.86, 0.63, 12.33], "O35": [0.86, 11.74, 9.44], "O36": [11.8, 11.4, 2.44], "O37": [4.53, 11.26, 10.05], "O38": [1.59, 0.71, 1.72], "O39": [5.66, 7.35, 14.58], "O40": [6.41, 5.96, 4.95], "O41": [5.16, 14.16, 3.34], "O42": [6.26, 4.53, 14.89], "O43": [10.97, 11.66, 4.98], "O44": [2.15, 10.61, 14.28], "O45": [1.21, 7.3, 3.85], "O46": [2.71, 8.28, 6.01], "O47": [2.48, 6.06, 0.59], "O48": [1.61, 8.01, 11.43], "O49": [3.02, 2.79, 6.29], "O50": [3.92, 9.3, 8.51], "O51": [3.57, -0.01, 6.26], "O52": [0.04, 13.15, 12.0], "O53": [5.75, 1.41, 7.74], "O54": [0.39, 8.53, 13.76], "O55": [9.5, 4.7, 12.18], "O56": [-0.97, 11.02, 7.58], "O57": [8.79, 0.45, 14.3], "O58": [4.68, 4.62, 6.33], "O59": [1.46, 1.26, 4.37], "O60": [5.32, 12.97, 8.17], "O61": [3.41, 4.15, 13.48], "O62": [2.15, 3.82, 3.98], "O63": [4.08, 6.82, 7.68], "O64": [5.48, 3.75, 3.25], "O65": [5.77, 1.68, 1.38], "O66": [7.61, 4.64, 10.55], "O67": [0.95, 3.47, 14.45], "O68": [15.32, 14.36, 8.68], "O69": [3.18, 13.22, 14.75], "O70": [7.22, 6.05, 12.89], "O71": [12.82, 10.08, 7.37], "O72": [0.56, 13.01, 6.88], "O73": [9.86, 2.79, 2.2], "O74": [5.25, 1.82, 5.08], "O75": [3.35, 1.48, 8.54], "O76": [2.06, 13.84, 10.21], "O77": [3.59, 6.15, 4.65], "O78": [10.97, 9.08, 1.63], "O79": [5.22, 13.01, 11.88], "O80": [1.01, 10.56, 11.9], "W81": [2.88, 4.51, 5.45], "W82": [3.47, 1.08, 10.26], "W83": [5.54, 6.21, 6.75], "W84": [8.1, 6.28, 11.2], "W85": [1.76, 9.12, 12.82], "W86": [7.0, 0.78, 9.23], "W87": [1.99, 2.05, 2.68], "W88": [13.01, 11.81, 3.7], "W89": [4.63, 11.38, 8.18], "W90": [3.36, 11.4, 15.31], "W91": [4.3, 1.49, 6.63], "W92": [13.62, 8.93, 6.13], "W93": [6.47, 5.24, 3.3], "W94": [7.61, 1.66, 14.37], "W95": [0.75, 11.34, 7.63], "W96": [2.8, 7.82, 4.11], "W97": [1.26, 12.29, 11.23], "W98": [5.77, 1.7, 3.2], "W99": [4.83, 11.04, 11.89], "W100": [2.71, 8.23, 7.85], "W101": [3.22, 7.78, 0.5], "W102": [7.18, 5.96, 14.72], "W103": [0.7, -0.03, 5.43], "W104": [4.22, 13.72, 13.23], "W105": [9.05, 3.36, 11.13], "W106": [2.44, 4.53, 14.81], "W107": [9.48, 10.79, 4.98]}}, "gap_in_hse06_ev": 3.86, "gap_in_r2scan_ev": 2.8, "levels": [{"charges": "+2/+1", "above_valence_edge_in_hse06_ev": 3.4, "below_conduction_edge_in_hse06_ev": 0.46, "above_valence_edge_in_r2scan_ev": 2.58, "notes_on_hse06": ["Here a carrier lies mainly on the film's atoms beyond the defect's first neighbours at charge +1, in a trap that the film has anyway or that the defect made, or the defect has moved."]}, {"charges": "+1/0", "above_valence_edge_in_hse06_ev": 3.5, "below_conduction_edge_in_hse06_ev": 0.35, "above_valence_edge_in_r2scan_ev": 2.79, "notes_on_hse06": ["Here a carrier lies mainly on the film's atoms beyond the defect's first neighbours at charge +1 and 0, in a trap that the film has anyway or that the defect made, or the defect has moved."]}, {"charges": "0/−1", "above_valence_edge_in_hse06_ev": 3.69, "below_conduction_edge_in_hse06_ev": 0.16, "above_valence_edge_in_r2scan_ev": 2.76, "notes_on_hse06": ["Here a carrier lies mainly on the film's atoms beyond the defect's first neighbours at charge 0 and −1, in a trap that the film has anyway or that the defect made, or the defect has moved."]}, {"charges": "−1/−2", "above_valence_edge_in_hse06_ev": 3.79, "below_conduction_edge_in_hse06_ev": 0.07, "above_valence_edge_in_r2scan_ev": 3.01, "notes_on_hse06": ["Here a carrier lies mainly on the film's atoms beyond the defect's first neighbours at charge −1 and −2, in a trap that the film has anyway or that the defect made, or the defect has moved."]}], "neutral_formation_energy_as_first_relaxed_in_hse06_ev": 5.17, "neutral_formation_energy_as_first_relaxed_in_r2scan_ev": 5.33, "states_in_hse06": [{"charge": "+2", "unpaired_electrons": 0, "lowest_of_the_charges_tried_at_fermi_levels": "below 3.40 eV", "formation_energy_in_hse06_ev": -3.78, "formation_energy_in_r2scan_ev": -2.06, "correction_included_in_hse06_ev": 0.01, "O_atoms_that_moved_over_1.2_angstrom_and_may_have_moved_the_defect": 2, "unpaired_electrons_tried_in_either_method": [0], "starts": {"HSE06": 1, "r²SCAN": 9}, "largest_force_ev_per_angstrom": 0.022, "relaxed_positions_of_atoms_that_moved_over_0.15_angstrom": {"O2": [3.63, 2.15, 3.16], "O10": [-1.01, -0.2, 4.85], "O16": [12.54, 7.73, 5.5], "O18": [2.98, 11.57, 7.78], "O19": [8.9, 4.59, 7.29], "O21": [6.59, 5.88, 7.98], "O22": [13.08, 10.29, 4.75], "O28": [14.37, 12.06, 3.19], "O30": [7.39, 1.85, 3.4], "O31": [14.15, 7.75, 7.54], "O38": [1.88, 0.67, 1.65], "O39": [5.67, 7.42, 14.72], "O40": [6.14, 5.72, 5.15], "O41": [4.78, 14.23, 3.36], "O45": [0.97, 7.39, 3.72], "O46": [2.34, 8.07, 5.98], "O49": [3.47, 3.37, 6.37], "O50": [3.97, 9.15, 8.32], "O51": [3.47, 0.34, 6.21], "O56": [-0.93, 10.89, 7.66], "O58": [4.07, 6.73, 7.27], "O59": [1.33, 1.13, 4.23], "O62": [1.57, 3.68, 4.12], "O63": [1.92, 7.08, 9.04], "O65": [5.63, 1.67, 1.33], "O71": [12.99, 10.12, 7.37], "O74": [5.33, 1.95, 5.09], "O75": [3.41, 1.63, 8.54], "O77": [3.22, 5.97, 4.59], "W81": [2.4, 4.53, 5.39], "W83": [5.77, 6.67, 6.74], "W88": [12.82, 11.88, 3.81], "W91": [4.38, 1.7, 6.61], "W92": [13.59, 9.05, 6.03], "W96": [2.56, 7.8, 4.11]}}, {"charge": "+1", "unpaired_electrons": 1, "carriers": "some trapped elsewhere in the film", "lowest_of_the_charges_tried_at_fermi_levels": "above 3.40 eV and below 3.50 eV", "formation_energy_in_hse06_ev": -0.38, "formation_energy_in_r2scan_ev": 0.52, "correction_included_in_hse06_ev": 0.04, "O_atoms_that_moved_over_1.2_angstrom_and_may_have_moved_the_defect": 2, "atoms_with_most_spin": [{"atom": "W96", "spin": 0.34, "from_where_the_vacancy_was_made_angstrom": 5.0, "bonds": "O at 1.69, O at 1.86, O at 1.91, O at 1.94, O at 2.02, O at 2.37 Å"}, {"atom": "W107", "spin": 0.19, "from_where_the_vacancy_was_made_angstrom": 6.5, "bonds": "O at 1.73, O at 1.86, O at 1.89, O at 1.92, O at 1.95, O at 2.23 Å"}, {"atom": "W101", "spin": 0.12, "from_where_the_vacancy_was_made_angstrom": 6.8, "bonds": "O at 1.75, O at 1.82, O at 1.83, O at 1.87, O at 1.91 Å"}, {"atom": "W90", "spin": 0.1, "from_where_the_vacancy_was_made_angstrom": 7.7, "bonds": "O at 1.75, O at 1.83, O at 1.90, O at 1.93, O at 2.02, O at 2.13 Å"}], "other_minima": [{"uncorrected_energy_over_this_in_hse06_ev": 0.19, "unpaired_electrons": 1}], "unpaired_electrons_tried_in_either_method": [1], "starts": {"HSE06": 4, "r²SCAN": 17}, "largest_force_ev_per_angstrom": 0.02, "relaxed_positions_of_atoms_that_moved_over_0.15_angstrom": {"O2": [3.62, 2.17, 3.16], "O9": [10.19, 9.05, 4.81], "O10": [-1.05, -0.2, 4.82], "O13": [1.26, 10.86, 5.85], "O16": [12.51, 7.72, 5.49], "O17": [3.28, 7.62, 2.4], "O18": [2.98, 11.57, 7.73], "O19": [8.88, 4.56, 7.31], "O21": [6.66, 5.92, 8.01], "O22": [13.04, 10.28, 4.74], "O28": [14.36, 12.09, 3.26], "O29": [15.25, 9.02, 5.48], "O30": [7.37, 1.83, 3.4], "O31": [14.14, 7.76, 7.53], "O38": [1.9, 0.66, 1.66], "O39": [5.68, 7.45, 14.77], "O40": [6.12, 5.69, 5.18], "O41": [4.73, 14.25, 3.37], "O42": [6.17, 4.69, 14.94], "O45": [0.93, 7.38, 3.8], "O46": [2.35, 8.03, 6.06], "O49": [3.44, 3.34, 6.37], "O50": [4.0, 9.16, 8.3], "O51": [3.51, 0.3, 6.22], "O52": [0.15, 13.16, 11.9], "O56": [-0.96, 10.91, 7.68], "O58": [4.12, 6.7, 7.34], "O59": [1.33, 1.11, 4.23], "O62": [1.54, 3.66, 4.12], "O63": [1.91, 7.06, 9.08], "O65": [5.61, 1.67, 1.34], "O71": [13.0, 10.13, 7.35], "O73": [9.7, 2.8, 2.22], "O74": [5.32, 1.97, 5.09], "O75": [3.42, 1.64, 8.54], "O77": [3.22, 5.92, 4.61], "W81": [2.37, 4.5, 5.4], "W83": [5.8, 6.66, 6.78], "W88": [12.79, 11.89, 3.85], "W91": [4.39, 1.69, 6.62], "W92": [13.57, 9.03, 6.02], "W96": [2.54, 7.76, 4.15], "W98": [5.64, 1.72, 3.12], "W103": [0.55, -0.09, 5.35]}}, {"charge": "0", "unpaired_electrons": 2, "carriers": "some trapped elsewhere in the film", "lowest_of_the_charges_tried_at_fermi_levels": "above 3.50 eV and below 3.69 eV", "formation_energy_in_hse06_ev": 3.13, "formation_energy_in_r2scan_ev": 3.31, "correction_included_in_hse06_ev": 0.0, "O_atoms_that_moved_over_1.2_angstrom_and_may_have_moved_the_defect": 2, "atoms_with_most_spin": [{"atom": "W87", "spin": 0.48, "from_where_the_vacancy_was_made_angstrom": 8.3, "bonds": "O at 1.67, O at 1.94, O at 1.98, O at 2.00, O at 2.08, O at 2.25 Å"}, {"atom": "W96", "spin": 0.38, "from_where_the_vacancy_was_made_angstrom": 5.0, "bonds": "O at 1.69, O at 1.87, O at 1.91, O at 1.94, O at 2.02, O at 2.37 Å"}, {"atom": "W98", "spin": 0.27, "from_where_the_vacancy_was_made_angstrom": 8.9, "bonds": "O at 1.79, O at 1.88, O at 1.90, O at 1.92, O at 2.06, O at 2.09 Å"}, {"atom": "W107", "spin": 0.18, "from_where_the_vacancy_was_made_angstrom": 6.5, "bonds": "O at 1.73, O at 1.86, O at 1.88, O at 1.93, O at 1.95, O at 2.24 Å"}], "other_minima": [{"uncorrected_energy_over_this_in_hse06_ev": 0.12, "unpaired_electrons": 0}, {"uncorrected_energy_over_this_in_hse06_ev": 2.04, "unpaired_electrons": 0, "carriers": "on or beside the defect"}], "unpaired_electrons_tried_in_either_method": [0, 2], "starts": {"HSE06": 6, "r²SCAN": 23}, "largest_force_ev_per_angstrom": 0.016, "relaxed_positions_of_atoms_that_moved_over_0.15_angstrom": {"O2": [3.6, 2.15, 3.1], "O3": [6.13, 6.42, 2.11], "O9": [10.14, 9.03, 4.81], "O10": [-1.07, -0.15, 4.76], "O13": [1.22, 10.82, 5.86], "O16": [12.47, 7.74, 5.47], "O17": [3.24, 7.62, 2.41], "O18": [2.96, 11.55, 7.73], "O19": [8.85, 4.55, 7.32], "O21": [6.65, 5.93, 8.04], "O22": [13.03, 10.32, 4.78], "O23": [8.18, 12.15, 5.24], "O28": [14.33, 12.08, 3.2], "O29": [15.21, 8.97, 5.47], "O30": [7.34, 1.84, 3.44], "O31": [14.1, 7.75, 7.53], "O38": [1.73, 0.68, 1.59], "O39": [5.71, 7.48, 14.81], "O40": [6.12, 5.68, 5.21], "O41": [4.68, 14.25, 3.33], "O42": [6.18, 4.72, 14.98], "O43": [10.84, 11.61, 5.07], "O45": [0.9, 7.36, 3.81], "O46": [2.33, 8.02, 6.08], "O49": [3.41, 3.33, 6.39], "O50": [3.98, 9.15, 8.32], "O51": [3.56, 0.27, 6.26], "O56": [-0.98, 10.92, 7.7], "O58": [4.1, 6.68, 7.36], "O59": [1.4, 1.03, 4.29], "O62": [1.53, 3.64, 4.14], "O63": [1.9, 7.04, 9.1], "O64": [5.53, 3.85, 3.1], "O65": [5.64, 1.66, 1.28], "O71": [12.98, 10.12, 7.37], "O74": [5.3, 1.99, 5.1], "O75": [3.4, 1.64, 8.56], "O77": [3.2, 5.91, 4.62], "W81": [2.36, 4.49, 5.41], "W83": [5.78, 6.65, 6.8], "W87": [1.69, 2.03, 2.58], "W88": [12.78, 11.92, 3.84], "W91": [4.4, 1.7, 6.62], "W92": [13.54, 9.03, 6.01], "W96": [2.5, 7.75, 4.17], "W98": [5.48, 1.77, 3.06], "W103": [0.52, -0.09, 5.33]}}, {"charge": "−1", "unpaired_electrons": 1, "carriers": "some trapped elsewhere in the film", "lowest_of_the_charges_tried_at_fermi_levels": "above 3.69 eV and below 3.79 eV", "formation_energy_in_hse06_ev": 6.82, "formation_energy_in_r2scan_ev": 6.07, "correction_included_in_hse06_ev": 0.01, "O_atoms_that_moved_over_1.2_angstrom_and_may_have_moved_the_defect": 2, "atoms_with_most_spin": [{"atom": "W87", "spin": 0.48, "from_where_the_vacancy_was_made_angstrom": 8.3, "bonds": "O at 1.67, O at 1.93, O at 1.99, O at 2.00, O at 2.07, O at 2.24 Å"}, {"atom": "W98", "spin": 0.27, "from_where_the_vacancy_was_made_angstrom": 8.9, "bonds": "O at 1.80, O at 1.87, O at 1.90, O at 1.92, O at 2.06, O at 2.09 Å"}, {"atom": "W96", "spin": -0.23, "from_where_the_vacancy_was_made_angstrom": 5.0, "bonds": "O at 1.70, O at 1.86, O at 1.90, O at 1.96, O at 2.03, O at 2.41 Å"}, {"atom": "W90", "spin": 0.18, "from_where_the_vacancy_was_made_angstrom": 7.7, "bonds": "O at 1.75, O at 1.86, O at 1.91, O at 1.96, O at 2.02, O at 2.11 Å"}], "other_minima": [{"uncorrected_energy_over_this_in_hse06_ev": 0.1, "unpaired_electrons": 1}, {"uncorrected_energy_over_this_in_hse06_ev": 0.13, "unpaired_electrons": 3}, {"uncorrected_energy_over_this_in_hse06_ev": 0.22, "unpaired_electrons": 3}], "unpaired_electrons_tried_in_either_method": [1, 3], "starts": {"HSE06": 4, "r²SCAN": 31}, "largest_force_ev_per_angstrom": 0.04, "relaxed_positions_of_atoms_that_moved_over_0.15_angstrom": {"O1": [1.33, 9.46, 8.08], "O2": [3.6, 2.17, 3.11], "O3": [6.19, 6.41, 2.16], "O9": [10.11, 9.0, 4.83], "O10": [-1.09, -0.16, 4.73], "O13": [1.14, 10.81, 5.86], "O16": [12.45, 7.71, 5.48], "O17": [3.17, 7.6, 2.43], "O18": [2.95, 11.55, 7.7], "O19": [8.81, 4.51, 7.33], "O21": [6.65, 5.95, 8.08], "O22": [12.99, 10.3, 4.77], "O23": [8.15, 12.15, 5.22], "O25": [2.89, 12.41, 12.08], "O28": [14.3, 12.1, 3.28], "O29": [15.18, 8.95, 5.45], "O30": [7.34, 1.82, 3.44], "O31": [14.08, 7.75, 7.53], "O33": [8.11, 4.7, 3.05], "O38": [1.74, 0.66, 1.63], "O39": [5.76, 7.5, 14.91], "O40": [6.1, 5.65, 5.26], "O41": [4.63, 14.26, 3.33], "O42": [6.18, 4.73, 15.03], "O43": [10.83, 11.6, 5.09], "O45": [0.83, 7.33, 3.82], "O46": [2.29, 7.99, 6.1], "O49": [3.38, 3.31, 6.4], "O50": [3.96, 9.15, 8.3], "O51": [3.58, 0.25, 6.28], "O52": [0.14, 13.14, 11.89], "O56": [-1.02, 10.94, 7.71], "O58": [4.09, 6.67, 7.38], "O59": [1.4, 1.02, 4.3], "O62": [1.5, 3.62, 4.15], "O63": [1.86, 7.04, 9.11], "O64": [5.57, 3.86, 3.13], "O65": [5.63, 1.68, 1.28], "O68": [15.21, 14.33, 8.56], "O71": [12.98, 10.12, 7.36], "O74": [5.29, 2.0, 5.11], "O75": [3.4, 1.64, 8.56], "O77": [3.16, 5.88, 4.65], "W81": [2.32, 4.47, 5.42], "W83": [5.77, 6.64, 6.83], "W87": [1.68, 2.02, 2.59], "W88": [12.74, 11.93, 3.87], "W91": [4.39, 1.69, 6.62], "W92": [13.52, 9.02, 6.0], "W93": [6.56, 5.27, 3.46], "W96": [2.44, 7.72, 4.17], "W98": [5.47, 1.77, 3.07], "W100": [2.55, 8.2, 7.87], "W102": [7.18, 6.08, 14.83], "W103": [0.5, -0.13, 5.31], "W107": [9.36, 10.7, 4.9]}}, {"charge": "−2", "unpaired_electrons": 2, "carriers": "some trapped elsewhere in the film", "lowest_of_the_charges_tried_at_fermi_levels": "above 3.79 eV", "formation_energy_in_hse06_ev": 10.61, "formation_energy_in_r2scan_ev": 9.08, "correction_included_in_hse06_ev": 0.03, "O_atoms_that_moved_over_1.2_angstrom_and_may_have_moved_the_defect": 2, "atoms_with_most_spin": [{"atom": "W87", "spin": 0.57, "from_where_the_vacancy_was_made_angstrom": 8.3, "bonds": "O at 1.67, O at 1.94, O at 2.05, O at 2.05, O at 2.05, O at 2.20 Å"}, {"atom": "W88", "spin": 0.57, "from_where_the_vacancy_was_made_angstrom": 8.6, "bonds": "O at 1.67, O at 1.92, O at 1.95, O at 1.97, O at 2.08, O at 2.29 Å"}, {"atom": "W90", "spin": 0.57, "from_where_the_vacancy_was_made_angstrom": 7.9, "bonds": "O at 1.83, O at 1.92, O at 1.93, O at 1.98, O at 1.99, O at 2.04 Å"}, {"atom": "W96", "spin": -0.47, "from_where_the_vacancy_was_made_angstrom": 4.9, "bonds": "O at 1.70, O at 1.88, O at 1.91, O at 1.97, O at 2.05, O at 2.31 Å"}], "other_minima": [{"uncorrected_energy_over_this_in_hse06_ev": 0.28, "unpaired_electrons": 4}, {"uncorrected_energy_over_this_in_hse06_ev": 0.27, "unpaired_electrons": 0}], "unpaired_electrons_tried_in_either_method": [0, 2, 4], "starts": {"HSE06": 5, "r²SCAN": 31}, "largest_force_ev_per_angstrom": 0.043, "relaxed_positions_of_atoms_that_moved_over_0.15_angstrom": {"O1": [1.45, 9.47, 8.12], "O2": [3.43, 2.13, 3.14], "O3": [6.2, 6.39, 2.21], "O5": [6.36, 10.26, 11.73], "O6": [10.13, 3.68, 9.94], "O8": [7.94, 2.16, 9.89], "O9": [10.13, 8.9, 4.83], "O10": [-1.35, -0.6, 4.18], "O11": [8.88, 5.44, 15.19], "O12": [7.16, 7.43, 10.73], "O13": [1.22, 10.7, 5.87], "O16": [12.42, 7.42, 5.53], "O17": [3.19, 7.47, 2.46], "O18": [3.08, 11.59, 7.65], "O19": [8.68, 4.41, 7.34], "O21": [6.63, 5.87, 8.16], "O22": [12.96, 10.03, 4.67], "O23": [8.0, 11.91, 5.26], "O25": [2.92, 12.39, 12.02], "O26": [9.29, 10.76, 3.01], "O27": [7.45, -0.54, 9.9], "O28": [14.29, 12.02, 3.36], "O29": [15.2, 8.77, 5.43], "O30": [7.16, 1.74, 3.37], "O31": [14.17, 7.59, 7.51], "O33": [8.03, 4.59, 3.1], "O35": [1.03, 11.75, 9.35], "O37": [4.61, 11.34, 9.9], "O38": [1.63, 0.55, 1.65], "O39": [5.81, 7.46, 14.97], "O40": [6.1, 5.49, 5.32], "O41": [4.45, 14.28, 3.1], "O42": [6.23, 4.7, 15.05], "O43": [10.77, 11.49, 5.09], "O44": [2.33, 10.58, 14.23], "O45": [0.86, 7.21, 3.88], "O46": [2.31, 7.93, 6.16], "O48": [1.71, 8.01, 11.57], "O49": [3.19, 3.17, 6.39], "O50": [4.07, 9.18, 8.36], "O51": [3.65, 0.11, 6.33], "O52": [0.16, 13.12, 11.86], "O53": [5.71, 1.63, 7.73], "O54": [0.53, 8.57, 13.86], "O55": [9.56, 4.65, 12.33], "O56": [-0.94, 10.85, 7.65], "O58": [4.12, 6.68, 7.44], "O59": [1.01, 0.74, 4.26], "O60": [5.63, 12.61, 7.58], "O61": [3.36, 3.99, 13.53], "O62": [1.27, 3.43, 4.19], "O63": [1.96, 7.06, 9.15], "O64": [5.44, 3.86, 3.12], "O65": [5.47, 1.8, 1.19], "O66": [7.67, 4.7, 10.73], "O67": [0.82, 3.56, 14.4], "O68": [14.9, 14.18, 8.37], "O69": [3.25, 13.23, 14.61], "O70": [7.27, 6.11, 13.06], "O71": [12.89, 9.82, 7.26], "O73": [9.61, 2.69, 2.2], "O77": [3.06, 5.7, 4.67], "O78": [10.98, 8.99, 1.77], "W81": [2.15, 4.32, 5.41], "W83": [5.8, 6.55, 6.86], "W84": [8.23, 6.34, 11.42], "W85": [1.92, 9.2, 13.0], "W86": [6.99, 0.89, 9.12], "W87": [1.47, 1.9, 2.62], "W88": [12.81, 11.92, 4.13], "W89": [4.71, 11.18, 8.06], "W90": [3.63, 11.44, 15.36], "W91": [4.31, 1.64, 6.61], "W92": [13.49, 8.81, 5.88], "W93": [6.49, 5.19, 3.49], "W96": [2.47, 7.61, 4.23], "W97": [1.35, 12.2, 11.13], "W98": [5.28, 1.73, 3.0], "W101": [3.24, 7.74, 0.66], "W102": [7.23, 6.06, 14.89], "W103": [0.09, -0.41, 5.23], "W107": [9.32, 10.56, 4.85]}}]}